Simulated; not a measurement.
{"formula": "Nb2PS10", "space_group": "P2_12_12", "property": "band gap under pressure", "method": {"name": "r²SCAN+rVV10, from cells of slightly less and more volume with the shape and atoms relaxed, at 0 K", "program": "dft", "known_error": "In our tests of r²SCAN on nine mostly stiff crystals without moments, the gap's dE/d ln V was on average 1.0 eV from the measured one and its dE/dP 7 meV per GPa, though a soft crystal's error per GPa can be many times that."}, "notes": ["Its molecules, chains or layers are only weakly bound to one another, so the modulus, and any slope per GPa, is rough.", "The remaining notes are on the crystal's structure and ground state.", "The gap in r²SCAN+rVV10 is typically 20 to 30% too narrow, by our tests."], "values": {"gap_slope_with_pressure_meV_per_GPa": -133, "gap_slope_with_log_volume_eV": 1.66, "least_direct_gap_slope_with_log_volume_eV": 1.51, "hydrostatic_bulk_modulus_GPa": 12.5}, "structure": {"cell": {"a": 12.991, "b": 13.84, "c": 7.195}, "sites": [["Nb", "4c", 0.0827, 0.2457, 0.4394], ["Nb", "4c", 0.2093, 0.748, 0.4314], ["P", "4c", 0.0571, 0.6539, 0.1226], ["S", "4c", 0.0601, 0.6187, 0.3997], ["S", "4c", 0.0663, 0.8128, 0.6464], ["S", "4c", 0.0655, 0.8765, 0.3901], ["S", "4c", 0.0716, 0.5327, 0.9455], ["S", "4c", 0.0736, 0.2718, 0.0804], ["S", "4c", 0.1508, 0.357, 0.6815], ["S", "4c", 0.1704, 0.1074, 0.596], ["S", "4c", 0.1902, 0.7238, 0.0713], ["S", "4c", 0.2001, 0.3869, 0.4196], ["S", "4c", 0.2211, 0.1325, 0.3328]], "relaxed_in": "r²SCAN+rVV10", "starting_structure": "a measured one from the Crystallography Open Database"}, "ground_state": {"method": "r²SCAN+rVV10", "program": "dft", "energy_above_hull_meV_per_atom": 0, "band_gap_eV": 1.65, "magnetic_order": "none"}, "notes_on_the_results": {"notes": ["With 2% less and more volume (steps of 0.02 in ln V), and the shape and atoms relaxed, the pressure changes by +0.28 and −0.22 GPa, which is a bulk modulus of 12.5 GPa. Each 1% of volume changes a by 0.01%, b by 0.48% and c by 0.51%.", "The r²SCAN+rVV10 gap changes by −33 meV when squeezed and by +33 meV when stretched, so dE/d ln V is 1.66 eV and dE/dP is −132.7 meV per GPa.", "The least direct gap changes by −30 meV when squeezed and by +30 meV when stretched, so its dE/d ln V is 1.51 eV and its dE/dP is −121.1 meV per GPa."]}, "run_times": {"this_property": ["r²SCAN+rVV10 relaxation in a fixed cell, 6 runs (52 atoms, 32 k-points): from 27 s (1 step) to 1.9 min (6 steps) on 16 vCPUs (AMD EPYC), summing to 7.4 min.", "r²SCAN+rVV10 single point with band energies, 3 runs (52 atoms, 8 k-points, bands at 10 k-points): 21 to 25 s each on 16 vCPUs (AMD EPYC), summing to 70 s.", "Together these used 2.3 vCPU-hours."]}}